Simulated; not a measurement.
{"formula": "K2SiO3", "space_group": "Cmce", "property": "refractive index and optical absorption", "method": {"name": "r²SCAN by independent particles, moved to HSE06's gap, without excitons, local fields, phonons or spin–orbit coupling", "program": "dft", "known_error": "In our tests on 54 crystals with direct gaps over 1.2 eV, it missed the refractive index measured below the gap by 3% on average, while Abbe numbers were about a quarter too high, and absorption near the edge was often only half the measured."}, "notes": ["The onsets share the error of HSE06's gap. In our tests on 19 crystals other than halides to which it gave over 6 eV, HSE06 missed the measured gap, mostly an edge of absorption, by 0.65 eV on average, and was usually too narrow.", "The remaining notes are on the crystal's structure and ground state.", "The gap in r²SCAN is typically 20 to 30% too narrow, by our tests."], "structure": {"cell": {"a": 5.34, "b": 11.352, "c": 12.41}, "sites": [["K", "8f", 0, 0.0553, 0.1351], ["K", "8f", 0, 0.1311, 0.5709], ["Si", "8f", 0, 0.2404, 0.3277], ["O", "8e", 0.25, 0.2719, 0.25], ["O", "8f", 0, 0.1023, 0.3549], ["O", "8f", 0, 0.1705, 0.9276]], "relaxed_in": "r²SCAN", "starting_structure": "a guess, made by putting other elements into another crystal's structure, and relaxing or resizing it with learned potentials"}, "values": {"refractive_index_at_long_wavelengths": 1.56, "electronic_permittivity": 2.44, "refractive_index_at_589_nm": 1.58, "refractive_index_at_589_nm_by_polarisation": {"along a": 1.57, "along b": 1.58, "along c": 1.57}, "birefringence_at_long_wavelengths": 0.009, "birefringence_at_589_nm": 0.01, "abbe_number": 68, "onset_of_direct_absorption_at_1_per_μm_eV": 6.49, "onset_above_band_gap_eV": 0.42, "onset_of_direct_absorption_at_10_per_μm_eV": 7.82, "direct_absorption_at_589_nm_per_μm": 0, "efficiency_of_an_ideal_solar_cell_0.5_μm_thick_by_direct_absorption_percent": 0.0}, "measured": ["Measured on K2SiO3 (phase not stated): refractive index 1.52 (at 589 nm, least principal value, 298 K).", "Measured on K2SiO3 (phase not stated): refractive index 1.521 (at 589 nm, middle principal value, 298 K)."], "ground_state": {"method": "r²SCAN", "program": "dft", "energy_above_hull_meV_per_atom": 0, "magnetic_order": "none"}, "notes_on_the_results": {"notes": ["Every transition is moved up by 1.04 eV, which makes the least direct gap 6.08 eV, as in HSE06. That is also its band gap.", "The transition across r²SCAN's least direct gap, at Γ, is forbidden or nearly so: its Kane energy 2|p|²/m is under 0.01 eV. The first transition at that point whose mean Kane energy is 1 eV or more lies 0.84 eV higher.", "Direct absorption that is under 1 per μm, but can still matter in a thick piece, begins at the least direct gap of 6.08 eV.", "Some polarisation reaches 1 per μm at 6.22 eV, and at 6.91 eV all of them do, a spread of 0.69 eV. By axis, it is first reached at 6.22 eV along a, 6.37 eV along b and 6.91 eV along c.", "Up to 13 eV, the mean ε₂, smoothed by 0.1 eV, has peaks of 2.4 at 10.1 eV and 2.3 at 11.7 eV."]}, "run_times": {"this_property": ["HSE06 single point with band energies (24 atoms, 24 k-points, bands at 3 k-points): 21 s on 16 vCPUs (Intel Xeon).", "r²SCAN single point with independent-particle optics (24 atoms, 48 k-points, 24-point k-mesh for the optics, 158 bands, k·p interpolation between the k-points): 72 s on 4 vCPUs (Intel Xeon).", "r²SCAN single point with independent-particle optics (24 atoms, 48 k-points, 1 k-point for the optics, 48 empty bands): 29 s on 4 vCPUs (Intel Xeon).", "Together these used 12 vCPU-minutes."]}}